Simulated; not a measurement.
{"formula": "CuTaS2", "space_group": "P6_3mc", "property": "orbital make-up of the electronic states", "method": {"name": "r²SCAN, with Löwdin's projections of the states", "program": "our DFT code", "known_error": "In our tests on 61 crystals, our DFT code and VASP agreed within 0.05 eV on a centre and 1 point on a share nine times in ten, but another choice of orbitals often changes a share by 10 to 60% of itself, and typically moves a centre by 0.1 eV, or by 0.3 for an early metal's d and 0.7 for a metal's p."}, "notes": ["Our DFT code projects the states on free atoms' orbitals, made orthogonal by Löwdin's method, and our own script averages over energy, so counts and shares are approximate.", "A shell's centre is the mean energy of the middle 80% of its filled states, over all its element's atoms, and its marks are the means around their 10% and 90% points. Its count includes its share of the bonds, so a formally empty shell has one too.", "Energies are from the Fermi level, and states are counted down to −12 eV, or −17 for Ta 5d and S 3p. A shell may have gaps between its marks, so its centre is a mean and needn't be a level. Weight in a distant band can pull a mark far out, and the centre too.", "Densities of states are of both spins, and are converged to about 5%, except beside narrow peaks and in dips. Those at the Fermi level are averaged over about 0.1 eV, so beside a steep edge they take in its tail.", "The rest of the states lies in shells that aren't named, such as most elements' outer s, or in no orbital, as between the atoms. Most metals' empty p shells aren't projected on, so their neighbours' counts and shares take in part of that weight.", "These states are calculated without spin–orbit coupling, which would split Ta 5d.", "The remaining notes are on the crystal's structure and ground state.", "r²SCAN puts Cu's and Ag's filled d levels too high, so such a compound's gap is typically 0.6 to 1.1 eV too narrow, and can close."], "values": {"filled_shells": {"Cu 3d": {"electrons_per_atom": 9.7, "centre_eV": -3.76, "lower_mark_eV": -5.9, "upper_mark_eV": -2.7}, "Ta 5d": {"electrons_per_atom": 4.1, "centre_eV": -4.37, "lower_mark_eV": null, "upper_mark_eV": -1.5}, "S 3p": {"electrons_per_atom": 4.6, "centre_eV": -5.99, "lower_mark_eV": -8.3, "upper_mark_eV": -3.0}}, "states_at_the_fermi_level_per_eV_per_atom": 0.022, "mean_states_per_eV_per_atom_in_ranges_from_the_fermi_level": {"−1.5 to 0 eV": 0.11, "−0.3 to 0 eV": 0.014, "0 to 0.3 eV": 0.069, "0 to 1.5 eV": 0.41}, "shares_at_the_fermi_level_percent": {"Ta 5d": 52, "S 3p": 14, "Cu 3d": 7, "the rest": 27}, "states_at_the_fermi_level_per_eV_per_atom_of_its_element": {"Cu 3d": 0.006, "Ta 5d": 0.046, "S 3p": 0.006}}, "structure": {"cell": {"a": 3.363, "c": 13.221}, "sites": [["Cu", "2b", "1/3", "2/3", 0], ["Ta", "2b", "1/3", "2/3", 0.2181], ["S", "2b", "1/3", "2/3", 0.597], ["S", "2b", "1/3", "2/3", 0.8344]], "relaxed_in": "r²SCAN", "starting_structure": "a calculated one from the Alexandria database"}, "ground_state": {"method": "r²SCAN", "program": "our DFT code", "energy_above_hull_meV_per_atom": 52, "magnetic_order": "none"}, "notes_on_the_results": {"notes": ["Part of Ta 5d lies far down, among the s bands, which pull its lower mark down to −10.8 eV, so that isn't given as a value.", "Within 1.5 eV of the Fermi level the density of states, per eV and atom and averaged over about 0.1 eV, is highest (0.94) at the upper end of that range. Within 1.5 eV of the Fermi level it is lowest (0.012) at −0.10 eV."]}, "run_times": {"this_property": ["Our DFT code, r²SCAN single point with density of states (8 atoms, 432 k-points, 2,420-point k-mesh for the density of states): 76 s on 4 vCPUs (Intel Xeon)."]}}